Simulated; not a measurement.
{"formula": "Y2Mn2O7", "space_group": "Fd-3m", "property": "surface energy and band edges", "of": {"face": "(2 1 1)", "termination": "half a plane of YMn, with 2 O at 0.19 Å beneath it as cut"}, "method": {"name": "r²SCAN+U (U = 1.7 eV on Mn) on a slab, with HSE06 for the band edges that are marked so", "program": "dft", "known_error": "Magnets with a gap are untested, and on ten faces of other crystals ionisation energies were on average 0.8 eV too low in r²SCAN and 0.4 eV off in HSE06, and up to 1.7 and 1.1 too low. No slab in those tests had a U."}, "notes": ["The slab was started in the crystal's magnetic order, and no other was tried at the face.", "The band edges are the crystal's own, and leave out the face's states in the gap.", "The moments are sizes, for each element's outermost atoms, however deep those lie. Each is within a sphere whose radius is about 0.4 of its atom's shortest bond, so a change in that bond at the face changes the value by that alone.", "The cut leaves half of one plane on each side, and a face that ends in a whole plane can have very different values.", "The cut breaks 16.6 Y–O (2.15 to 2.44 Å) and 10.0 Mn–O (1.92 Å) bonds per nm², for the two new faces together.", "With a U, the d or f electrons at a face may have several states, and no other was sought.", "The slab is bare and stoichiometric. A learned potential (PET-OMat) chose its cut and starting positions, from which r²SCAN+U relaxed it, with its middle held. A reconstruction may have been missed.", "The remaining notes are on the crystal's structure and ground state.", "In our tests on oxides, the gap in r²SCAN with a U missed measured ones by 0.5 eV on average, and was about as often too wide as too narrow.", "r²SCAN+U can choose the wrong magnetic order, or give one to a crystal that really has none."], "caution": "Some of these results are doubtful; see the notes after them.", "values": {"surface_energy_J_per_m2": 1.97, "ionisation_energy_eV": 6.23, "electron_affinity_eV": 4.54, "ionisation_energy_hse06_eV": 6.8, "electron_affinity_hse06_eV": 4.17, "gap_at_face_eV": 0.56, "filled_surface_states_above_valence_top_eV": 0.74, "empty_surface_states_below_conduction_bottom_eV": 0.39, "tensile_surface_stress_averaged_over_directions_N_per_m": -0.5, "outer_atoms_move_out_from_slab_middle_A": {"Y": -0.34, "Mn": -0.7}, "moment_within_spheres_of_topmost_atoms_μB": {"Mn": 2.44}, "their_moment_within_spheres_in_the_crystal_μB": {"Mn": 2.71}}, "structure": {"origin_choice": 2, "cell": {"a": 9.915}, "sites": [["Y", "16c", 0, 0, 0], ["Mn", "16d", 0.5, 0.5, 0.5], ["O", "8a", 0.125, 0.125, 0.125], ["O", "48f", 0.4218, 0.125, 0.125]], "relaxed_in": "r²SCAN+U (U = 1.7 eV on Mn)", "starting_structure": "a measured one from the Crystallography Open Database", "slab": {"atoms": 198, "thickness_A": 18.2, "surface_cell": {"a": 7.01, "b": 17.17, "gamma": 90.0}}}, "ground_state": {"method": "r²SCAN+U", "program": "dft", "energy_above_hull_meV_per_atom": 0, "magnetic_order": "ferromagnetic"}, "notes_on_the_results": {"notes": ["Relaxing forms new Mn–O bonds of 1.84 Å in place of severed ones.", "It moves Mn atoms by up to 1.1 Å, so the values are of a face that has rearranged, and may no longer end as it was cut.", "Another cut of this face, which the learned potential puts about as low or lower, wasn't calculated to the end or failed a check."]}, "run_times": {"this_property": ["The learned potential PET-OMat, first guess at the structure, which DFT may not use (22 atoms): 8 s on 4 vCPUs (AMD EPYC).", "The learned potential PET-OMat, screening and relaxations of candidate slabs, 9 runs: from 11 s (at most 96 atoms) to 6.5 min (at most 200 atoms, 4 faces) on 16 vCPUs (AMD EPYC), summing to 19 min.", "r²SCAN+U single point, 22 runs (spin-polarised): from 24 s (22 atoms, 66 k-points) to 14 min (110 atoms, 32 k-points, cell with vacuum) on 16 vCPUs (AMD EPYC), summing to 1.8 h.", "r²SCAN+U single point, 4 runs (22 atoms, spin-polarised): from 23 s (45 k-points) to 2.5 min (768 k-points) on 4 vCPUs, summing to 4.2 min.", "r²SCAN+U single point, 7 runs (spin-polarised, cell with vacuum): from 7.5 min (198 atoms, 8 k-points) to 46 min (176 atoms, 32 k-points) on 32 vCPUs, summing to 2.9 h.", "r²SCAN+U single point, 2 runs (spin-polarised): 4 s (22 atoms, 136 k-points) and 11 s (132 atoms, 8 k-points, cell with vacuum) on one H100 GPU.", "r²SCAN+U relaxation in a fixed cell, 4 runs (spin-polarised, cell with vacuum): from 6.4 min (110 atoms, 9 k-points, 7 steps) to 16 min (176 atoms, 6 k-points, 8 steps) on 16 vCPUs (AMD EPYC), summing to 38 min.", "r²SCAN+U relaxation in a fixed cell, 4 runs (spin-polarised, cell with vacuum): from 6.1 min (110 atoms, 18 k-points, 6 steps) to 17 min (176 atoms, 18 k-points, 6 steps) on 32 vCPUs (AMD EPYC), summing to 46 min.", "r²SCAN+U relaxation in a fixed cell (132 atoms, 3 k-points, spin-polarised, cell with vacuum, 14 steps): 16 s on one H100 GPU.", "r²SCAN+U single point with band energies, 2 runs (spin-polarised, cell with vacuum): 14 min (198 atoms, 8 k-points, bands at 14 k-points) and 18 min (176 atoms, 32 k-points, bands at 15 k-points) on 32 vCPUs (AMD EPYC).", "r²SCAN+U single point with band energies (22 atoms, 3×3×3 k-mesh, bands at 1 k-point, spin-polarised): 12 s on 4 vCPUs (AMD EPYC).", "HSE06 single point with band energies (22 atoms, 3×3×3 k-mesh, bands at 1 k-point, spin-polarised): 34 s on 16 vCPUs (AMD EPYC).", "HSE06 single point, out of memory (110 atoms, 9 k-points, spin-polarised, cell with vacuum): 65 s on 16 vCPUs (AMD EPYC).", "r²SCAN+U single point with band energies, 2 runs (bands at 14 k-points, spin-polarised, cell with vacuum): 17 min (198 atoms, 8 k-points) and 18 min (176 atoms, 9 k-points) on 16 vCPUs (AMD EPYC).", "r²SCAN+U single point, 3 runs (spin-polarised, cell with vacuum): from 1.9 min (132 atoms, 3 k-points) to 9.9 min (198 atoms, 8 k-points) on 16 vCPUs (AMD EPYC), summing to 14 min.", "HSE06 single point, 2 runs (spin-polarised, cell with vacuum): 15 min (110 atoms, 4 k-points) and 17 min (132 atoms, 3 k-points) on 16 vCPUs (AMD EPYC).", "HSE06 single point (132 atoms, 3 k-points, spin-polarised, cell with vacuum): 15 min on 32 vCPUs (Intel Xeon).", "Together these used 209 vCPU-hours and 32 s of an H100.", "These runs were for 8 cuts of its faces together."]}}